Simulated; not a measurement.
{"formula": "Tc", "space_group": "P6_3/mmc", "property": "sound speeds, the Debye temperature, and rough estimates of the thermal conductivity", "method": {"name": "Christoffel's equation for sound, starting from the crystal as relaxed in PBE+D3", "program": "dft", "run_in": "PBE+D3", "by_quantity": ["Debye temperature, longitudinal speed of sound, transverse speed of sound: PBE+D3, from the elastic constants"], "in_general": "The elastic constants, from strained cells in the ground state's own method, give the speeds and the Debye temperature. Cahill's model gives the conductivity of a glass, and Slack's formula a rough one for the crystal, with no scattering calculated and the anharmonicity guessed from Poisson's ratio. In our test on 51 measured crystals, with r²SCAN's elastic constants, Slack's was typically off by a factor of 2.6, either way. The ground state's own program gives the stresses. Our own scripts fit the elastic constants to them, and apply the published formulas."}, "values": {"longitudinal_sound_speed_of_a_polycrystal_in_km/s": 6.69, "shear_sound_speed_of_a_polycrystal_in_km/s": 3.59, "Debye_mean_of_the_sound_speeds_in_km/s": 4.0, "highest_sound_speed_in_any_direction_in_km/s": 7.13, "lowest_sound_speed_in_any_direction_in_km/s": 3.46, "acoustic_impedance_of_a_polycrystal_in_MRayl": 77.2, "Debye_temperature_from_the_elastic_constants_in_K": 494, "least_lattice_thermal_conductivity_at_300_K_by_Cahill's_model_in_W/(m_K)": 1.11, "lattice_thermal_conductivity_at_300_K_by_Slack's_formula_in_W/(m_K)": null}, "structure": {"cell": {"a": 2.73, "c": 4.368}, "sites": [["Tc", "2c", "1/3", "2/3", 0.25]], "relaxed_in": "PBE+D3", "starting_structure": "a measured one from the Crystallography Open Database"}, "notes_on_the_results": {"notes": ["Sound, from the elastic constants by the DFT code's PBE+D3: in a polycrystal 6.69 km/s lengthwise and 3.59 in shear, from a bulk modulus of 319 GPa, a shear modulus of 149 GPa and a density of 11.54 g/cm³. Its acoustic impedance is 77.2 MRayl.", "The three waves' speeds in km/s are 6.72, 3.48 and 3.46 along a; 7.13, 3.46 and 3.46 along c. Over all directions they range from 3.46 to 7.13.", "Debye temperature: 494 K, from a mean speed of 4.00 km/s, which is over the single crystal's directions and weights the slowest waves most.", "Cahill's model gives 1.11 W/(m K) at 300 K for the conductivity that its lattice would have as a glass, which is roughly the least that it could have.", "In PBE+D3 it is a metal, whose electrons carry and scatter heat, so Slack's estimate is left out."]}, "run_times": {"this_calculation": ["PBE+D3 relaxation in a fixed cell for the elastic constants, 2 runs (2 atoms, 17,100 k-points, 1 step): 4 to 5 s each on 4 vCPUs (AMD EPYC).", "PBE+D3 relaxation in a fixed cell for the elastic constants, 2 runs (2 atoms, 17,100 k-points, 8 steps): 46 to 77 s each on 16 vCPUs (AMD EPYC).", "Together these used 33 vCPU-minutes."]}}